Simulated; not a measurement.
{"formula": "Sc3Cu2Ag", "space_group": "P4/mmm", "property": "relaxed structure and formation energy", "method": {"name": "r²SCAN", "program": "dft", "known_error": "On alloys and other crystals with few anions or none in our tests, it missed measured formation enthalpies by 0.05 eV per atom and volumes by 1.5% on average. Its competing phases and elements may have used any of our builds. Put on one zero, their energies agreed within 0.13 meV per atom in nine of ten, but about one magnetic run in fifty ended in another state."}, "notes": ["A learned potential took the relaxation's first steps, and DFT finished it. No distortion of lower symmetry was looked for, except any that an order of spins or orbitals brings, so the crystal may be unstable against one.", "The hull is built from a list of measured and predicted phases of these elements, in the same method. Most of those were relaxed by a learned potential and then loosely by DFT, which in a few left the potential's cell as it was.", "In our tests the cohesive energies of 22 transition metals missed by 0.4 eV per atom on average, and a compound carries its elements' errors in proportion.", "The states at the Fermi level are averaged over about 0.1 eV.", "A label such as Sc1 counts that element's sites, in the structure's order.", "The formation energy is relative to hcp Sc (ferromagnetic in r²SCAN, unlike the real metal; the moments lower that metal by about 40 meV per Sc atom), fcc Cu and fcc Ag.", "Our list of phases has no other structure of this formula, so none was compared."], "structure": {"cell": {"a": 3.272, "c": 10.046}, "sites": [["Sc", "1a", 0, 0, 0], ["Sc", "2g", 0, 0, 0.3174], ["Cu", "2h", 0.5, 0.5, 0.1599], ["Ag", "1d", 0.5, 0.5, 0.5]], "relaxed_in": "r²SCAN", "before_relaxation": {"source": "a calculated one from the Alexandria database", "space_group": "P4/mmm", "cell": {"a": 3.292, "c": 10.134}, "sites": [["Sc", "1a", 0, 0, 0], ["Sc", "2g", 0, 0, 0.3189], ["Cu", "2h", 0.5, 0.5, 0.16], ["Ag", "1d", 0.5, 0.5, 0.5]]}}, "values": {"formation_energy_eV_per_atom": -0.266, "energy_above_hull_meV_per_atom": 2, "cohesive_energy_eV_per_atom": 4.06, "band_gap_eV": 0.0, "states_at_fermi_level_per_eV_per_atom": 0.66, "unenhanced_sommerfeld_coefficient_mJ_per_K2_per_mol_of_atoms": 1.55, "density_g_per_cm3": 5.71, "volume_Å3_per_atom": 17.92, "magnetic_order": "none", "dimensions_of_bonding": 3, "is_polar": false, "nearest_neighbours_Å": {"Sc–Cu": 2.8, "Sc–Ag": 2.95}, "neighbours": {"Sc1": "8 Cu at 2.82 Å and 6 Sc (2 at 3.19 and 4 at 3.27 Å)", "Sc2": "4 Cu at 2.80 Å, 4 Ag at 2.95 Å and 6 Sc (1 at 3.19, 4 at 3.27 and 1 at 3.67 Å)", "Cu": "8 Sc (4 at 2.80 and 4 at 2.82 Å) and 5 Cu (1 at 3.21 and 4 at 3.27 Å)", "Ag": "8 Sc at 2.95 Å and 4 Ag at 3.27 Å"}, "shortest_distances_of_other_pairs_Å": {"Cu–Ag": 3.42}, "lowest_mixture_of_other_formulas": [{"formula": "ScCu", "space_group": "Pm-3m", "share_of_atoms": 0.667, "formation_energy_eV_per_atom": -0.27, "structure_is_from": "the Materials Project"}, {"formula": "ScAg", "space_group": "Pm-3m", "share_of_atoms": 0.333, "formation_energy_eV_per_atom": -0.266, "structure_is_from": "the Materials Project"}], "energy_above_that_mixture_meV_per_atom": 2}, "notes_on_the_results": {"notes": ["The relaxed crystal is itself among the listed phases, one from Alexandria.", "No lower state came from starting with parallel spins."]}, "run_times": {"relaxation_and_ground_state": ["The learned potential PET-MAD, first guess at the structure, which DFT may not use (6 atoms): 8 s on 4 vCPUs (Intel Xeon).", "r²SCAN single point, 5 runs (6 atoms): from 3 s (288 k-points, light settings) to 10 s (288 k-points, spin-polarised, light settings) on 4 vCPUs, summing to 31 s.", "r²SCAN relaxation, 2 runs (6 atoms, 4 steps): 7 s (384 k-points) and 15 s (864 k-points) on 4 vCPUs (Intel Xeon 6975P-C).", "r²SCAN single point with band energies (6 atoms, 392 k-points, bands at 205 k-points): 11 s on 4 vCPUs (Intel Xeon 6975P-C).", "Together these used 4.8 vCPU-minutes."]}}